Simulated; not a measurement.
{"fragment": "CHCCHCHC", "formula": "C5H3", "face": "Ni(111)", "about": "Part of a network of reactions for the thermal atomic layer deposition of Ni on itself. The slab was cut from the crystal at rev-vdW-DF2's lattice (a = 3.497 Å), and is 6.1 Å thick, with its lowest 50% of atoms held. It's a magnet in rev-vdW-DF2, with up to 0.7 μB on an atom, and the learned potentials that proposed its structures take no spin. In rev-vdW-DF2's tests of this slab with Cl, CO and an adatom, a finer k-mesh than the energies' moved an energy of adsorption by up to 0.01 eV (0.8%), a wider cell (where the site was the same) by 0.007 eV (0.4%), and more held layers by 0.01 eV (0.6%), where the percentages are of those energies' mean size. r²SCAN+rVV10 makes the clean slab a stronger magnet than rev-vdW-DF2 does (0.81 μB an atom against 0.65), and can stand apart on it: counted from CH₄ and H₂, it puts a C atom 0.48 eV higher, against at most 0.13 on the pure metals without spin.", "method": "Plane-wave PAW DFT. rev-vdW-DF2 made the structures and vibrations, from starts that learned potentials proposed, and r²SCAN+rVV10, optB88-vdW and RPBE are single points on those structures. optB88-vdW is close kin to rev-vdW-DF2, so their agreement shows little, and RPBE has no dispersion, so it binds large fragments too weakly. A star marks what is adsorbed. Each fragment is alone in its cell on a clean face, where a film that grows is crowded and rough. Energies are electronic, with no zero-point energy unless they say so. The slab is Ni64, with its lowest 32 atoms held, in a cell of 0.85 nm² by 22.5 Å, with a dipole correction. Its k-mesh is 2×2 shifted for structures and 3×3 shifted for energies, which are extrapolated from a Gaussian smearing of 0.2 eV. Each energy had a search for lower electronic states. rev-vdW-DF2's also tested for a magnet, and the other methods have spin only where it found one. Free molecules and solids were relaxed in rev-vdW-DF2 too, in cells and meshes of their own, and each method has one cutoff for them and the slab. Atoms count as bonded within 1.22 times the sum of their covalent radii plus 0.1 Å, and hollows of different stacking aren't told apart. Wavenumbers are with the slab held still, so by the reduced mass the stretch of a bond to one of its atoms is too low, by up to about half where that atom is much the lighter.", "search": "The learned potential PET-MAD relaxed 112 starts, which were made by docking it at random sites. It then tried 96 changes to the lowest. Another learned potential relaxed 144 more starts. DFT relaxed 5 of the proposed structures.", "known_errors": ["Against 9 binding energies of H, O and small molecules on Ru, Rh and Ir, derived from measurements, the mean absolute error was 0.33 eV (29% of the mean size) in rev-vdW-DF2, 0.49 (43%) in r²SCAN+rVV10, 0.33 (29%) in optB88-vdW and 0.29 (25%) in RPBE. In rev-vdW-DF2, all of them were too strong. RPBE's error is mostly that of NH₃ and two alkanes, which it binds too weakly or not at all. In rev-vdW-DF2, 7 differences between them of over 0.2 eV (0.61 on average) were 25% off, and 100% had the right sign. So rev-vdW-DF2 missed our pass mark (0.2 eV and 25%, with differences under 50% off and 85% right in sign). Trends between faces are barely tested. No measured case had a halogen, a precursor or a large ligand, or was on Mo or a compound.", "A random 75 early fragments were searched again, about three times as hard and from another seed. In rev-vdW-DF2 that found a state over 0.1 eV lower (3% of a mean formation energy) in 6 of them, by at most 0.8 eV. The larger ones among them had had about 50 to 65 starts on PET-MAD, where later ones have 112."], "first_starts_that_became_something_else_on_PET-MAD": {"CHCCHCC* + H*": 2, "cyclo[CCHCCHCH]*": 1, "CHCCHCCH*": 1, "CCHCHCHC*": 1}, "formation_energy_eV": {"reaction": "5 CH4(g) → CHCCHCHC* + 8.5 H2(g)", "rev-vdW-DF2": 5.39, "r²SCAN+rVV10": 6.21, "optB88-vdW": 5.48, "RPBE": 7.14, "range": "1.75 eV, 29% of their mean size (0.82 eV without RPBE)", "signs": "agree"}, "in_rev-vdW-DF2": {"bonded": "C to 3 Ni (×3)", "bonds_to_the_slab_Å": {"C1–Ni(s)": [1.85, 1.85, 1.88], "C6–Ni(s)": [2.03, 2.07, 2.07], "C7–Ni(s)": [1.98, 2.0, 2.0]}, "own_bonds_Å": {"C1–C2": 1.43, "C2–H3": 1.09, "C2–C4": 1.38, "C4–H5": 1.1, "C4–C6": 1.45, "C6–C7": 1.41, "C7–H8": 1.1}, "bader_charge_e": -0.94, "bader_charges_e": {"C1": -0.43, "C2": -0.0, "H3": 0.06, "C4": 0.01, "H5": 0.04, "C6": -0.3, "C7": -0.39, "H8": 0.07}, "work_function_eV": {"clean": 5.33, "with_it": 4.57}, "d_band_centre_of_the_bonded_atoms_when_clean_eV": -1.46, "moment_of_the_cell_μB": {"clean": 41.45, "with_it": 38.64}, "largest_move_of_a_slab_atom_Å": 0.11, "wavenumbers_cm-1": "119 196 268 289 353 380 393 458 502 528 706 715 762 888 903 1019 1112 1125 1244 1361 1413 2943 3032 3058", "poses_and_their_eV_above_it_on_the_structures_mesh": [["C to 3 Ni (×3)", 0.0], ["C to 3 Ni (×2); C to 1 Ni (×2); C to 2 Ni", 0.13], ["C to 3 Ni; C to 2 Ni (×2)", 0.18], ["C to 3 Ni; C to 2 Ni (×2)", 0.23]], "structure_Å": "C1 0.00 0.00 1.24; C2 -0.46 0.26 2.57; H3 0.11 -0.07 3.44; C4 -1.65 0.95 2.69; H5 -2.07 1.19 3.67; C6 -2.36 1.36 1.50; C7 -3.58 2.07 1.43; H8 -4.11 2.38 2.35; Ni(s) 1.31 0.67 0.11; Ni(s) 0.07 -1.47 0.11; Ni(s) -1.20 0.69 -0.03; Ni(s) -3.66 0.60 0.08; Ni(s) -2.35 2.88 0.08; Ni(s) -4.84 2.80 0.08"}, "run_times": ["a search for a fragment's poses with the learned potential PET-MAD (72 atoms): 593 s on 16 vCPUs (Intel Xeon).", "relaxations with a learned potential, and not DFT (72 atoms): 15 s on one shared H100.", "rev-vdW-DF2 relaxation of a slab, 6 runs (64 to 72 atoms): 78 to 458 s each on 16 vCPUs (AMD EPYC, Intel Xeon).", "rev-vdW-DF2 single point on a slab, with a search for lower electronic states, 3 runs (64 to 72 atoms): 123 to 168 s each on 16 vCPUs (AMD EPYC, Intel Xeon).", "r²SCAN+rVV10 single point on a slab, with a search for lower electronic states, 2 runs (64 to 72 atoms): 449 to 550 s each on 16 vCPUs (AMD EPYC, Intel Xeon).", "optB88-vdW single point on a slab, with a search for lower electronic states, 2 runs (64 to 72 atoms): 158 to 507 s each on 16 vCPUs (AMD EPYC, Intel Xeon).", "RPBE single point on a slab, with a search for lower electronic states, 2 runs (64 to 72 atoms): 147 to 316 s each on 16 vCPUs (AMD EPYC, Intel Xeon).", "rev-vdW-DF2 force constants of an adsorbate by finite differences in the DFT code, 2 runs (72 atoms): 462 to 915 s each on 16 vCPUs (AMD EPYC, Intel Xeon)."]}